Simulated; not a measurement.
{"material": "HfO2 with Zr on 75% of the cation sites, with the dopants filling adjacent cation planes in turn, normal to the polar phase's a axis, stress-free", "series": ["HfO2 with n Zr on cation sites, in a cell of 32 formula units, with the dopants filling adjacent cation planes in turn, normal to the polar phase's a axis, stress-free: the number n changes", "HfO2 with 24 Zr on cation sites, in a cell of 32 formula units, stress-free: the dopants' arrangement changes"], "method": "Plane-wave PAW DFT in our DFT code, with static nuclei, in a neutral periodic cell of 32 formula units, Zr24Hf8O64. Structures were searched with the learned potential PET-MAD, which also proposed the steps, and relaxed on r²SCAN+rVV10's forces at the k-point (¼, ¼, ¼). Values in r²SCAN, PBEsol and LDA are each relaxed again in that functional, on its own lattice, and HSE06's are single points on the r²SCAN+rVV10 structures. Energies, gaps and charges are taken on four k-points that include Γ, after a search for lower electronic states, which also tries spin in the main method, and in the others if the gap is narrow. A gap is between the last filled and the first empty level there, a defect's included. The smooth cutoff is centred at 570 eV, or 510 eV in HSE06. The cell's edges are free and its angles held. The polar phase's long axis is a, its polar and spacer layers alternate along b, and its polar axis is c. Space groups are those of the pure oxides. The starting state was tested for a plateau by relaxing its atoms further, towards 0.001 eV/Å, and then its cell if they moved, and any fall of over 0.5 meV per formula unit was kept. The reversed states and any minimum on a route weren't tested so. Coordinations are Hoppe's effective ones, with their weighted bond lengths. The dopants' and vacancies' sites aren't searched again in the reversed state, so it can differ in energy. Uniform reversal is a climbing elastic band on which the rows of anions along c are held in step, as is the ions' net shift along a and b. The atoms are otherwise free. A barrier is its top over the starting state. That top wasn't tested for a second unstable direction, so a lower way may lie beside it. The polarisation is half the charge that a reversal moves along c, by Berry phases. Those phases, and the images' and the reversed state's energies, are at (¼, ¼, ¼). The steepest slope is the field along c at which the band's own path would run downhill throughout. Nothing is relaxed in a field, so it only estimates the intrinsic coercive field. Real films switch by nuclei and moving walls, at lower fields. The free path holds no atoms, and its barrier depends on the cell's size. It was searched with PET-MAD, on which its way between the saddles rests. The other methods have only the saddle that is highest in the main one.", "known_errors": ["The checks against measurements give mean differences, for r²SCAN+rVV10 unless another method is named. Our marks were set beforehand. A value's is in brackets, and changes between compositions or stresses have to be within 50% of their size, with 80% going the right way.", "The polarisation by the tetragonal route, against spontaneous ones inferred from Y-doped HfO2 films: 12% off on 3 values (mark 20%). This met our marks.", "That polarisation, against √3 times the remanent one of (111) HfO2 films with Ce, Y or Zr: 2.1 times as large on 5 values (mark 20%); the changes are 46% off; 2 of 2 go the right way. This missed our marks. A remanent value counts only the part of a film that is polar and switches.", "The steepest slope of a uniform reversal's energy against its polarisation, on the route where it's least, against the coercive fields along c of (111) HfO2 films with Ce, Y or Zr: 7.7 times as large on 5 values (mark 50%). This missed our marks. Films switch by nuclei and moving walls.", "Barriers have no measured values. Other dopants weren't checked, nor the effects of vacancies or strain.", "VASP's r²SCAN+rVV10 differs by 4% on 22 barriers (of 74 meV per formula unit on average).", "In undoped crystals, on 24 barriers (of 106 meV per formula unit on average), the differences from the RPA are 5% for r²SCAN+rVV10, 7% for r²SCAN, 5% for PBEsol, 9% for LDA and 12% for HSE06.", "The free path is searched twice, the second time harder, and the lower sound one is kept. ", "Our DFT code warns that the Berry phases' mesh is coarse, but 2×2×4 k-points changed 15 polarisations by 0.3% at most.", "Another quasi-random arrangement of the dopants changed 48 uniform barriers by 11% on average, and 37 meV per formula unit at most."], "starting_state": {"r²SCAN+rVV10": {"a_b_c_A": [5.261, 5.05, 5.072], "volume_per_cation_site_A3": 33.69, "by_element": {"Zr": {"coordination": 6.8, "bond_A": 2.146, "bader_charge_e": 2.69}, "Hf": {"coordination": 6.8, "bond_A": 2.134, "bader_charge_e": 2.73}, "O": {"coordination": 3.4, "bond_A": 2.142, "bader_charge_e": -1.35}}, "mean_anion_shifts_from_fluorite_A": {"tetragonal_along_a": 0.356, "polar_along_c": 0.288, "antipolar_along_c": 0.283}}, "gap_eV": {"r²SCAN+rVV10": 4.48, "HSE06": 5.61}}, "uniform_reversal": {"by the tetragonal structure": {"motion": "The threefold oxygens go back through their fluorite sites, and the same layers end polar.", "barrier_meV_per_formula_unit": {"r²SCAN+rVV10": 51.5, "r²SCAN": 50.1, "PBEsol": 49.6, "LDA": 47.2, "HSE06": 49.4}, "polarisation_uC_per_cm2": {"r²SCAN+rVV10": 53.8, "r²SCAN": 52.0, "PBEsol": 54.5, "LDA": 56.6}, "steepest_slope_as_a_field_there_and_back_MV_per_cm": {"r²SCAN+rVV10": [12.8, 12.8], "r²SCAN": [12.2, 12.2], "PBEsol": [12.4, 12.4], "LDA": [12.8, 12.8]}, "reversed_state's_energy_meV_per_formula_unit": {"r²SCAN+rVV10": 0.0, "r²SCAN": 0.0, "PBEsol": 0.1, "LDA": 0.1}, "r²SCAN+rVV10": {"tetragonal_minimum": "yes", "anions'_mean_travel_against_the_cations_A": 0.576, "effective_charge_of_an_anion_over_that_travel_e": -1.96, "images": {"charge_switched_uC_per_cm2": [0.0, 7.4, 14.4, 21.8, 31.0, 40.1, 53.9, 67.6, 76.7, 85.9, 93.2, 100.2, 107.6], "energy_meV_per_formula_unit": [0.0, 7.8, 25.3, 43.1, 51.5, 46.9, 40.7, 46.9, 51.5, 43.2, 25.3, 7.9, 0.0], "largest_force_left_eV_per_A": 0.05}}, "top": {"r²SCAN+rVV10": {"a_b_c_A": [5.229, 5.079, 5.085], "volume_per_cation_site_A3": 33.76, "by_element": {"Zr": {"coordination": 6.3, "bond_A": 2.137, "bader_charge_e": 2.69}, "Hf": {"coordination": 6.4, "bond_A": 2.126, "bader_charge_e": 2.74}, "O": {"coordination": 3.2, "bond_A": 2.134, "bader_charge_e": -1.35}}, "mean_anion_shifts_from_fluorite_A": {"tetragonal_along_a": 0.3, "polar_along_c": -0.114, "antipolar_along_c": -0.079}}, "gap_eV": {"r²SCAN+rVV10": 4.73, "HSE06": 5.87}}}, "with the layers changing roles": {"motion": "The spacer layers turn polar as the polar ones turn into spacers. Halfway is the Pbcn structure, or the tetragonal one where the antipolar shift vanishes.", "barrier_meV_per_formula_unit": {"r²SCAN+rVV10": 103.6, "r²SCAN": 74.6, "PBEsol": 102.5, "HSE06": 56.1}, "HSE06_along_the_band": {"about": "The r²SCAN+rVV10 top is image 4, where the start is 0. HSE06 was run on each inner image whose r²SCAN+rVV10 energy over the start is positive and exceeds 80% of HSE06's at that top, and its highest counts as its top. Its own path wasn't relaxed.", "energy_by_image_meV_per_formula_unit": {"2": 35.0, "3": 56.0, "4": 51.4, "5": 39.9, "6": 30.5, "7": 39.9, "8": 51.2, "9": 56.1, "10": 35.2}}, "another_way": "In r²SCAN+rVV10 this band keeps an antipolar shift halfway, as the Pbcn structure does. A second band to the same state, begun by the tetragonal structure, has a barrier of 51.6 meV per formula unit. So this route's other values aren't for the lowest way to that state.", "polarisation_uC_per_cm2": {"r²SCAN+rVV10": 53.8, "r²SCAN": 52.0, "PBEsol": 54.5, "LDA": 56.6}, "steepest_slope_as_a_field_there_and_back_MV_per_cm": {"r²SCAN+rVV10": [17.3, 17.1], "r²SCAN": [13.8, 14.1], "PBEsol": [16.9, 16.8]}, "reversed_state's_energy_meV_per_formula_unit": {"r²SCAN+rVV10": 0.0, "r²SCAN": 0.0, "PBEsol": 0.1, "LDA": 0.1}, "no_field": "In LDA the band takes another way, or is too irregular for one.", "antipolar_shift_near_halfway_A": {"r²SCAN+rVV10": 0.37, "r²SCAN": 0.39, "PBEsol": 0.37, "LDA": 0.0}, "r²SCAN+rVV10": {"anions'_mean_travel_against_the_cations_A": 0.576, "effective_charge_of_an_anion_over_that_travel_e": -1.96, "images": {"charge_switched_uC_per_cm2": [0.0, 10.9, 23.1, 34.5, 45.4, 50.6, 53.8, 57.0, 61.7, 73.0, 84.5, 96.7, 107.6], "energy_meV_per_formula_unit": [0.0, 14.4, 54.3, 90.6, 103.8, 101.8, 100.3, 101.8, 103.7, 90.7, 54.5, 14.6, 0.0], "largest_force_left_eV_per_A": 0.04}}, "top": {"r²SCAN+rVV10": {"a_b_c_A": [5.569, 5.025, 5.158], "volume_per_cation_site_A3": 36.09, "by_element": {"Zr": {"coordination": 5.7, "bond_A": 2.095, "bader_charge_e": 2.7}, "Hf": {"coordination": 5.8, "bond_A": 2.086, "bader_charge_e": 2.74}, "O": {"coordination": 2.9, "bond_A": 2.093, "bader_charge_e": -1.35}}, "mean_anion_shifts_from_fluorite_A": {"tetragonal_along_a": 0.5, "polar_along_c": 0.052, "antipolar_along_c": 0.316}}, "gap_eV": {"r²SCAN+rVV10": 5.17, "HSE06": 6.32}}}, "across the cation planes": {"motion": "The threefold oxygens go on through a plane of cations, by the Pbcm structure. That moves charge the opposite way to the other two routes.", "barrier_meV_per_formula_unit": {"r²SCAN+rVV10": 138.4, "r²SCAN": 151.8, "PBEsol": 143.5, "LDA": 139.4, "HSE06": 172.6}, "polarisation_uC_per_cm2": {"r²SCAN+rVV10": 66.8, "r²SCAN": 68.0, "PBEsol": 66.5, "LDA": 66.3}, "steepest_slope_as_a_field_there_and_back_MV_per_cm": {"r²SCAN+rVV10": [14.6, 14.6], "r²SCAN": [15.5, 15.5], "PBEsol": [15.2, 15.2], "LDA": [15.2, 15.2]}, "reversed_state's_energy_meV_per_formula_unit": {"r²SCAN+rVV10": 0.0, "r²SCAN": 0.0, "PBEsol": 0.0, "LDA": 0.0}, "r²SCAN+rVV10": {"anions'_mean_travel_against_the_cations_A": 0.692, "effective_charge_of_an_anion_over_that_travel_e": -2.03, "images": {"charge_switched_uC_per_cm2": [0.0, 8.3, 18.8, 32.6, 49.1, 66.8, 84.3, 100.7, 114.8, 125.3, 133.6], "energy_meV_per_formula_unit": [0.0, 8.3, 34.3, 76.2, 119.5, 138.3, 119.8, 76.7, 34.2, 8.2, 0.0], "largest_force_left_eV_per_A": 0.04}}, "top": {"r²SCAN+rVV10": {"a_b_c_A": [5.291, 5.001, 4.963], "volume_per_cation_site_A3": 32.83, "by_element": {"Zr": {"coordination": 6.1, "bond_A": 2.126, "bader_charge_e": 2.68}, "Hf": {"coordination": 6.1, "bond_A": 2.111, "bader_charge_e": 2.72}, "O": {"coordination": 3.0, "bond_A": 2.108, "bader_charge_e": -1.34}}, "mean_anion_shifts_from_fluorite_A": {"tetragonal_along_a": 0.371, "polar_along_c": 0.62, "antipolar_along_c": 0.62}}, "gap_eV": {"r²SCAN+rVV10": 4.56, "HSE06": 5.57}}}}, "easiest_uniform_route": {"r²SCAN+rVV10": "by the tetragonal structure or with the layers changing roles (within 2 meV)", "note": "r²SCAN+rVV10 counts the second band with the layers changing roles. The other methods have only the first bands."}, "lowest_free_path_found": {"search": "PET-MAD relaxed 14 paths, towards 3 reversed states. The one that was kept, by its r²SCAN+rVV10 top, began as the route by the tetragonal structure, taken as a moving front. It has 3 high summits in PET-MAD, of which r²SCAN+rVV10 refined 2. No path began from the second, lower band with the layers changing roles, which might have led to a lower one.", "barrier_meV_per_formula_unit": {"r²SCAN+rVV10": 50.5, "r²SCAN": 49.2, "PBEsol": 48.6, "LDA": 46.1, "HSE06": 48.3}, "r²SCAN+rVV10": {"barrier_eV_per_cell": 1.62, "barrier_over_the_lowest_uniform_one": 0.98, "rows_of_oxygen_at_the_top": {"under a fifth of the way": 0, "on their way": 8, "over four fifths of the way": 0}}, "top": {"r²SCAN+rVV10": {"a_b_c_A": [5.231, 5.079, 5.086], "volume_per_cation_site_A3": 33.78, "by_element": {"Zr": {"coordination": 6.3, "bond_A": 2.138, "bader_charge_e": 2.69}, "Hf": {"coordination": 6.4, "bond_A": 2.124, "bader_charge_e": 2.74}, "O": {"coordination": 3.2, "bond_A": 2.134, "bader_charge_e": -1.35}}, "mean_anion_shifts_from_fluorite_A": {"tetragonal_along_a": 0.302, "polar_along_c": -0.117, "antipolar_along_c": -0.084}}, "gap_eV": {"r²SCAN+rVV10": 4.7, "HSE06": 5.84}}}, "changes": {"from": "HfO2 with Zr on 75% of the cation sites, stress-free", "the barrier to uniform reversal by the tetragonal structure, in meV per formula unit": {"r²SCAN+rVV10": -0.1, "r²SCAN": -0.3, "PBEsol": -0.3, "LDA": -0.1, "HSE06": -0.4, "methods_agree_on_the_sign": "too close to tell"}, "the barrier to uniform reversal with the layers changing roles, in meV per formula unit": {"r²SCAN+rVV10": 0.5, "r²SCAN": 0.3, "PBEsol": 0.1, "HSE06": -0.3, "methods_agree_on_the_sign": "too close to tell among these, but there is no value in LDA", "note": "The other case's record lists a doubt on this."}, "the barrier to uniform reversal across the cation planes, in meV per formula unit": {"r²SCAN+rVV10": 0.1, "r²SCAN": 0.1, "PBEsol": 0.2, "LDA": 0.2, "HSE06": 0.1, "methods_agree_on_the_sign": "too close to tell"}, "the barrier on the lowest free path found, in meV per formula unit": {"r²SCAN+rVV10": -0.8, "r²SCAN": -1.0, "PBEsol": -1.1, "LDA": -0.8, "HSE06": -1.2, "methods_agree_on_the_sign": "too close to tell"}, "the polarisation that reverses by the tetragonal structure, in μC/cm²": {"r²SCAN+rVV10": 0.1, "r²SCAN": 0.1, "PBEsol": 0.0, "LDA": 0.0, "methods_agree_on_the_sign": "too close to tell"}, "the polarisation that reverses across the cation planes, in μC/cm²": {"r²SCAN+rVV10": -0.1, "r²SCAN": -0.1, "PBEsol": -0.1, "LDA": -0.1, "methods_agree_on_the_sign": "too close to tell"}}, "r²SCAN+rVV10_structure_at_the_top_by_the_tetragonal_structure": {"cell_A": [[10.458, 0.0, 0.0], [0.0, 10.159, 0.0], [0.0, 0.0, 10.17]], "fractional_positions": {"Zr": "0.9944 0.0041 0.0265; 0.9944 0.0041 0.5265; 0.0045 0.2495 0.2757; 0.0045 0.2495 0.7757; 0.9944 0.5041 0.0265; 0.9944 0.5041 0.5265; 0.0045 0.7495 0.2757; 0.0045 0.7495 0.7757; 0.2550 0.0022 0.2746; 0.2550 0.0022 0.7746; 0.2450 0.2476 0.0246; 0.2450 0.2476 0.5246; 0.2550 0.5022 0.2746; 0.2550 0.5022 0.7746; 0.2450 0.7476 0.0246; 0.2450 0.7476 0.5246; 0.4955 0.0004 0.0257; 0.4955 0.0004 0.5257; 0.5056 0.2458 0.2766; 0.5056 0.2458 0.7766; 0.4955 0.5004 0.0257; 0.4955 0.5004 0.5257; 0.5056 0.7458 0.2766; 0.5056 0.7458 0.7766", "Hf": "0.7577 0.0033 0.2787; 0.7577 0.0033 0.7787; 0.7423 0.2466 0.0287; 0.7423 0.2466 0.5287; 0.7577 0.5033 0.2787; 0.7577 0.5033 0.7787; 0.7423 0.7466 0.0287; 0.7423 0.7466 0.5287", "O": "0.1470 0.1200 0.1482; 0.1020 0.1193 0.3979; 0.1470 0.1200 0.6482; 0.1020 0.1193 0.8979; 0.0907 0.3653 0.1325; 0.1595 0.3636 0.3820; 0.0907 0.3653 0.6325; 0.1595 0.3636 0.8820; 0.1470 0.6200 0.1482; 0.1020 0.6193 0.3979; 0.1470 0.6200 0.6482; 0.1020 0.6193 0.8979; 0.0907 0.8653 0.1325; 0.1595 0.8636 0.3820; 0.0907 0.8653 0.6325; 0.1595 0.8636 0.8820; 0.3980 0.1307 0.1479; 0.3529 0.1300 0.3981; 0.3980 0.1307 0.6479; 0.3529 0.1300 0.8981; 0.3405 0.3863 0.1320; 0.4093 0.3847 0.3824; 0.3405 0.3863 0.6320; 0.4093 0.3847 0.8824; 0.3980 0.6307 0.1479; 0.3529 0.6300 0.3981; 0.3980 0.6307 0.6479; 0.3529 0.6300 0.8981; 0.3405 0.8863 0.1320; 0.4093 0.8847 0.3824; 0.3405 0.8863 0.6320; 0.4093 0.8847 0.8824; 0.6484 0.1136 0.1479; 0.6040 0.1180 0.3983; 0.6484 0.1136 0.6479; 0.6040 0.1180 0.8983; 0.5894 0.3582 0.1312; 0.6609 0.3646 0.3843; 0.5894 0.3582 0.6312; 0.6609 0.3646 0.8843; 0.6484 0.6136 0.1479; 0.6040 0.6180 0.3983; 0.6484 0.6136 0.6479; 0.6040 0.6180 0.8983; 0.5894 0.8582 0.1312; 0.6609 0.8646 0.3842; 0.5894 0.8582 0.6312; 0.6609 0.8646 0.8842; 0.8960 0.1321 0.1481; 0.8516 0.1366 0.3977; 0.8960 0.1321 0.6481; 0.8516 0.1366 0.8977; 0.8390 0.3855 0.1340; 0.9106 0.3920 0.3810; 0.8390 0.3855 0.6340; 0.9106 0.3920 0.8810; 0.8960 0.6321 0.1481; 0.8516 0.6366 0.3977; 0.8960 0.6321 0.6481; 0.8516 0.6366 0.8977; 0.8390 0.8855 0.1340; 0.9106 0.8919 0.3810; 0.8390 0.8855 0.6340; 0.9106 0.8919 0.8810"}}, "notes_on_the_results": {"doubts": ["In LDA the band with the layers changing roles settled on another way than in r²SCAN+rVV10, so its top (47.4 meV per formula unit) isn't counted as this route's barrier."]}, "run_times": ["tighter r²SCAN+rVV10 relaxations of the phases in our DFT code, 5 runs (96 atoms): 46 to 96 s each on 8 vCPUs (AMD EPYC, Intel Xeon).", "one route's r²SCAN+rVV10 relaxations and elastic bands in our DFT code, with starts and steps from PET-MAD, 4 runs (96 atoms): 605 to 1,544 s each on 8 vCPUs (Intel Xeon).", "a search for paths with PET-MAD, and its r²SCAN+rVV10 saddles in our DFT code, 2 runs (96 atoms): 1,084 to 1,748 s each on 16 vCPUs (Intel Xeon).", "r²SCAN+rVV10 single points in our DFT code, with a search for lower electronic states and Bader charges (96 atoms): 2,379 s on 8 vCPUs (Intel Xeon).", "the phases, bands and saddle relaxed again in r²SCAN, in our DFT code, with steps from PET-MAD (96 atoms): 2,587 s on 8 vCPUs (Intel Xeon).", "tighter r²SCAN relaxations of the phases in our DFT code (96 atoms): 613 s on 8 vCPUs (Intel Xeon).", "r²SCAN single points in our DFT code, with a search for lower electronic states (96 atoms): 1,292 s on 8 vCPUs (Intel Xeon).", "the phases, bands and saddle relaxed again in PBEsol, in our DFT code, with steps from PET-MAD (96 atoms): 4,093 s on 8 vCPUs (Intel Xeon).", "tighter PBEsol relaxations of the phases in our DFT code (96 atoms): 267 s on 8 vCPUs (Intel Xeon).", "PBEsol single points in our DFT code, with a search for lower electronic states (96 atoms): 114 s on 8 vCPUs (AMD EPYC).", "the phases, bands and saddle relaxed again in LDA, in our DFT code, with steps from PET-MAD (96 atoms): 2,148 s on 8 vCPUs (Intel Xeon).", "tighter LDA relaxations of the phases in our DFT code (96 atoms): 101 s on 8 vCPUs (AMD EPYC).", "LDA single points in our DFT code, with a search for lower electronic states (96 atoms): 139 s on 8 vCPUs (AMD EPYC).", "HSE06 single points in our DFT code, with a search for lower electronic states (96 atoms): 3,917 s on 16 vCPUs (Intel Xeon).", "r²SCAN+rVV10 single points in our DFT code, with a search for lower electronic states and Berry phases (96 atoms): 2,689 s on 8 vCPUs (Intel Xeon).", "r²SCAN single points in our DFT code, with a search for lower electronic states and Berry phases (96 atoms): 2,265 s on 8 vCPUs (Intel Xeon).", "PBEsol single points in our DFT code, with a search for lower electronic states and Berry phases (96 atoms): 494 s on 8 vCPUs (Intel Xeon).", "LDA single points in our DFT code, with a search for lower electronic states and Berry phases (96 atoms): 438 s on 8 vCPUs (Intel Xeon).", "r²SCAN+rVV10 single points in our DFT code, with a search for lower electronic states (96 atoms): 386 s on 8 vCPUs (Intel Xeon).", "HSE06 single points in our DFT code, with a search for lower electronic states (96 atoms): 74 s on one H100."]}